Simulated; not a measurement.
{"material": "amorphous Si₈₉N₆H₅ at 2.215 g/cm³", "family": "covalent amorphous films", "design": {"base": "Si", "second": "N", "second_percent": 6, "third": "H", "third_percent": 5, "fourth": null, "fourth_percent": 0, "packing": 94}, "nominal_atomic_percent": {"H": 5.0, "N": 6.0, "Si": 89.0}, "method": "One cell of this glass, which learned potentials quenched from the melt and DFT then relaxed. One cell's values scatter about the glass's. Springs hindered gas molecules from forming while it was hot, and where there is Si they also hinder any O from bonding to C or H. The density is an input. So fast a quench leaves far more dangling bonds than a real film has, and the composition may really crystallise or unmix. VASP then calculated the cells in r²SCAN+rVV10 at one k-point, without spin. A cell counts as relaxed if no force is over 0.15 eV/Å. A learned potential proposes how the ions follow a strain or a field, and directions in which it slides are pinned. That can leave one cell's modulus a fifth too high. The moduli are Voigt's averages, an upper bound. Neighbours are counted within 0.4 Å of the sum of their covalent radii but not across four-membered rings, and their means are over the atoms other than hydrogen. The mean bond length averages each kind of bond's median, and leaves out bonds to hydrogen. The formation energy is from the elements' crystals and molecules, whose runs had their own cutoff and k-meshes, with no correction. The electrons' responses are plain r²SCAN's. The spectrum is of independent electrons on a finer mesh, with the empty bands raised by HSE06's shift. The index is at 633 nm, from ε∞ in a finite field, with that spectrum's dispersion. A defect's absorption can pull a cell's index below √ε∞.", "check_against_measurements": {"summary": "Against measurements on deposited films, at their measured densities, this method's mean error, and its root-mean-square error in a change, were: Young's modulus 15% high and 31% (9 cases, and 4 with no value); index 31% high and 76% (10 cases, and 7 with no value); dielectric constant κ 4% low and 23% (13 cases, and 1 with no value). Over amorphous materials of all sorts, they were 1% high and 2% for 50 bond lengths, and 1% high and 13% for 53 coordination numbers. The index did no better than predicting no change. No formation energy or thermal conductivity was compared.", "properties": {"Young's modulus": {"bar": "missed, with an error in a change of 31%, against a bar of 22% and 143% for predicting no change", "least_change_taken_as_resolved": "37%"}, "dielectric constant κ": {"bar": "missed, with an error in a change of 23%, against a bar of 15% and 40% for predicting no change", "least_change_taken_as_resolved": "27%"}, "mean bond length": {"bar": "missed, with an error in a change of 2.7% among films, against a bar of 2% and 22% for predicting no change", "least_change_taken_as_resolved": "4%"}, "mean coordination number": {"bar": "missed, with an error in a change of 13% (15% among films), against a bar of 10% and 69% for predicting no change", "least_change_taken_as_resolved": "17%"}}, "failed": {"refractive index": "an error in a change of 76%, against a bar of 3.5% and 18% for predicting no change"}}, "atoms_in_the_cell": {"H": 5, "N": 7, "Si": 95}, "density_g_per_cm3": 2.215, "youngs_modulus_gpa": 100.061, "mean_coordination": 3.931, "mean_bond_length_angstrom": 2.306, "formation_energy_ev_per_atom": 0.177, "pressure_gpa": -1.036, "bulk_modulus_gpa": 63.733, "shear_modulus_gpa": 40.401, "hse06_gap_between_levels_at_gamma_ev": 0.756, "failures": ["It gave no response to a field. The electrons didn't reach self-consistency."], "structure_from_the_learned_potential": {"cubic_cell_side_angstrom": 12.76, "positions_angstrom": {"H": [[11.52, 3.351, 9.022], [2.897, 10.109, 4.913], [0.032, 9.148, 6.773], [1.769, 7.729, 5.567], [3.064, 7.299, 7.658]], "N": [[5.343, 5.551, 1.793], [6.492, 3.1, 2.329], [7.401, 4.326, 0.007], [8.713, 1.924, 1.001], [8.224, 9.006, 10.55], [4.623, 12.491, 9.413], [8.243, 2.555, 6.409]], "Si": [[1.407, 6.251, 10.386], [5.627, 11.729, 4.681], [9.533, 4.117, 3.539], [7.008, 12.31, 2.863], [7.341, 5.789, 9.632], [1.846, 3.553, 0.43], [1.166, 3.105, 7.329], [7.566, 11.92, 9.909], [8.637, 6.42, 3.768], [2.712, 8.5, 10.594], [5.303, 1.453, 12.723], [10.771, 10.121, 2.113], [6.811, 8.069, 10.109], [7.418, 11.722, 12.235], [7.21, 1.423, 9.385], [9.96, 2.385, 6.513], [10.393, 5.57, 12.132], [0.081, 10.291, 10.139], [8.995, 0.802, 12.424], [2.023, 4.43, 5.486], [2.898, 0.828, 2.915], [1.598, 8.89, 12.681], [11.314, 7.877, 2.552], [4.641, 1.03, 4.41], [8.965, 2.337, 10.529], [5.311, 6.364, 5.661], [11.538, 0.876, 3.078], [6.96, 1.599, 7.065], [2.927, 12.534, 9.092], [5.063, 5.218, 9.299], [1.633, 11.127, 0.65], [4.645, 5.916, 11.504], [3.538, 11.443, 2.009], [12.238, 8.679, 11.669], [5.616, 12.103, 0.961], [0.413, 3.392, 4.148], [4.815, 2.335, 6.277], [6.345, 5.685, 0.344], [8.69, 10.665, 3.247], [8.62, 6.471, 7.764], [11.146, 4.016, 5.244], [0.557, 6.617, 2.766], [1.534, 3.94, 9.638], [4.529, 7.114, 2.054], [11.918, 0.325, 8.647], [11.028, 10.895, 8.898], [12.204, 11.917, 1.597], [8.033, 8.755, 7.437], [11.463, 9.149, 7.455], [9.106, 11.493, 5.458], [3.821, 3.146, 9.508], [10.975, 6.922, 8.222], [3.048, 1.809, 7.736], [9.64, 6.779, 1.27], [0.043, 1.029, 6.504], [5.094, 1.234, 10.331], [0.385, 2.842, 11.49], [12.648, 0.606, 10.874], [0.868, 1.132, 4.163], [4.521, 6.998, 7.755], [6.962, 12.037, 6.554], [8.435, 4.52, 11.328], [7.193, 2.78, 0.792], [11.544, 3.778, 0.316], [5.003, 4.01, 2.558], [11.065, 12.413, 12.35], [10.711, 0.509, 5.313], [2.301, 7.187, 1.342], [10.424, 7.523, 4.686], [4.081, 10.144, 3.997], [2.124, 10.29, 9.153], [3.623, 2.462, 1.35], [7.536, 7.863, 0.834], [5.802, 8.974, 8.179], [10.594, 10.091, 12.549], [5.323, 8.981, 0.845], [11.82, 6.671, 10.51], [9.727, 9.335, 5.955], [8.392, 9.556, 12.186], [7.784, 3.371, 4.952], [6.648, 1.857, 3.543], [7.534, 5.633, 5.704], [1.049, 6.506, 5.107], [4.343, 4.31, 4.963], [1.694, 11.942, 11.126], [11.72, 6.147, 6.1], [10.559, 2.237, 8.77], [2.485, 5.621, 12.367], [0.316, 4.374, 2.027], [5.772, 11.368, 8.631], [5.269, 8.094, 3.996], [4.887, 8.226, 11.435], [8.827, 10.067, 9.279], [7.496, 8.48, 3.137], [10.159, 2.565, 1.816]]}}, "structure_relaxed_by_dft": {"cubic_cell_side_angstrom": 12.76, "positions_angstrom": {"H": [[11.527, 3.348, 9.036], [2.859, 10.146, 4.867], [0.058, 9.131, 6.765], [1.781, 7.751, 5.535], [3.02, 7.268, 7.68]], "N": [[5.375, 5.556, 1.792], [6.514, 3.117, 2.354], [7.405, 4.311, 12.755], [8.686, 1.908, 1.015], [8.247, 8.974, 10.507], [4.63, 12.501, 9.462], [8.226, 2.602, 6.479]], "Si": [[1.417, 6.254, 10.384], [5.637, 11.7, 4.694], [9.478, 4.121, 3.566], [7.022, 12.318, 2.893], [7.344, 5.743, 9.629], [1.847, 3.546, 0.441], [1.178, 3.123, 7.328], [7.573, 11.919, 9.957], [8.634, 6.384, 3.735], [2.735, 8.456, 10.629], [5.298, 1.467, 12.751], [10.819, 10.134, 2.127], [6.827, 8.021, 10.087], [7.434, 11.681, 12.279], [7.215, 1.413, 9.418], [9.939, 2.407, 6.511], [10.42, 5.615, 12.08], [0.042, 10.316, 10.135], [8.996, 0.775, 12.446], [2.022, 4.438, 5.475], [2.9, 0.852, 2.945], [1.588, 8.886, 12.69], [11.35, 7.884, 2.517], [4.662, 1.005, 4.415], [8.983, 2.314, 10.548], [5.289, 6.367, 5.659], [11.506, 0.904, 3.073], [6.962, 1.596, 7.107], [2.94, 12.519, 9.087], [5.059, 5.197, 9.291], [1.659, 11.138, 0.663], [4.655, 5.933, 11.487], [3.555, 11.489, 2.024], [12.226, 8.699, 11.685], [5.62, 12.13, 0.994], [0.391, 3.383, 4.148], [4.819, 2.303, 6.277], [6.359, 5.685, 0.324], [8.687, 10.646, 3.223], [8.595, 6.481, 7.758], [11.133, 4.028, 5.243], [0.572, 6.606, 2.764], [1.531, 3.943, 9.635], [4.538, 7.12, 2.041], [11.911, 0.316, 8.613], [11.013, 10.898, 8.862], [12.213, 11.958, 1.586], [8.019, 8.768, 7.387], [11.476, 9.138, 7.426], [9.115, 11.49, 5.453], [3.81, 3.132, 9.543], [10.962, 6.94, 8.2], [3.051, 1.809, 7.746], [9.685, 6.73, 1.25], [0.026, 1.081, 6.482], [5.116, 1.257, 10.377], [0.374, 2.842, 11.494], [12.637, 0.598, 10.84], [0.866, 1.128, 4.179], [4.484, 6.977, 7.753], [6.957, 12.031, 6.56], [8.464, 4.511, 11.332], [7.176, 2.781, 0.802], [11.507, 3.788, 0.298], [5.02, 4.024, 2.563], [11.07, 12.428, 12.34], [10.684, 0.535, 5.296], [2.316, 7.175, 1.345], [10.414, 7.51, 4.63], [4.073, 10.147, 3.99], [2.114, 10.312, 9.238], [3.631, 2.482, 1.366], [7.566, 7.785, 0.808], [5.798, 8.945, 8.181], [10.574, 10.096, 12.564], [5.335, 9.0, 0.837], [11.833, 6.704, 10.465], [9.74, 9.328, 5.914], [8.381, 9.508, 12.163], [7.755, 3.394, 5.006], [6.673, 1.859, 3.57], [7.532, 5.682, 5.701], [1.055, 6.518, 5.111], [4.345, 4.285, 4.959], [1.691, 11.944, 11.147], [11.707, 6.163, 6.079], [10.561, 2.233, 8.77], [2.496, 5.614, 12.365], [0.29, 4.363, 2.014], [5.792, 11.363, 8.677], [5.249, 8.092, 3.995], [4.923, 8.244, 11.417], [8.809, 10.076, 9.244], [7.473, 8.458, 3.099], [10.127, 2.594, 1.816]]}}, "run_times": ["melt and quenches on learned NEPs in LAMMPS, and an anneal on PET-MAD-S 1.6, 6 runs (101 to 107 atoms): 4,284 to 4,506 s each on 4 vCPUs (AMD EPYC).", "r²SCAN+rVV10 relaxation in VASP, 6 runs (101 to 107 atoms): 505 to 1,239 s each on 16 vCPUs (AMD EPYC, Intel Xeon).", "r²SCAN response to a field in VASP, with no result, 2 runs: 87 to 3,022 s each on 16 vCPUs (AMD EPYC, Intel Xeon).", "r²SCAN+rVV10 elastic constants in VASP, 6 runs (101 to 107 atoms): 752 to 1,705 s each on 16 vCPUs (AMD EPYC, Intel Xeon).", "HSE06 levels in VASP, 4 runs (101 to 107 atoms): 102 to 146 s each on 16 vCPUs (AMD EPYC, Intel Xeon).", "r²SCAN optical spectrum in VASP, 4 runs (101 to 107 atoms): 632 to 1,274 s each on 16 vCPUs (AMD EPYC, Intel Xeon).", "r²SCAN response to a field in VASP, 2 runs (101 to 107 atoms): 2,324 to 2,885 s each on 16 vCPUs (AMD EPYC).", "r²SCAN+rVV10 force constants in VASP, 2 runs (101 to 107 atoms): 810 to 882 s each on 16 vCPUs (AMD EPYC)."]}